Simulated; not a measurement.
{"formula": "Ho3NTe3", "space_group": "P2_1/c", "property": "Bader charges", "method": {"name": "r²SCAN+rVV10, with Bader's analysis of the density", "program": "our DFT code", "known_error": "In our tests on ten compounds of lanthanides with 4f in the core, our DFT code's charge on the lanthanide was 0.03 to 0.08 e higher than VASP's, and no other element's differed by more."}, "notes": ["Sites are numbered by element in the order of the structure's list, and are given only where an element's atoms differ by 0.05 e or more.", "A Bader charge is not an oxidation state: in a salt it's usually smaller, and in an alloy it also counts how the atoms share the space.", "Our own script averages the atoms' charges, and gives any maximum of the density on a bond between two like atoms of a non-metal or metalloid to those atoms.", "The values leave out spin–orbit coupling.", "The remaining notes are on the crystal's structure and ground state.", "Ho is calculated as trivalent, with its 4f electrons held in the core, so their moment and levels are left out. Its PAW file is pslibrary's, regenerated with an added f projector that was set by agreement with VASP.", "The gap in r²SCAN+rVV10 is typically 20 to 30% too narrow, by our tests.", "With spin–orbit coupling a gap in r²SCAN+rVV10 is usually too narrow, so it needn't be nearer the real one than the gap without.", "The ground state's values with spin–orbit coupling are our DFT code's without it, plus the changes that VASP finds in r²SCAN, since our DFT code can't add it with our PAW files that hold 4f electrons in the core."], "caution": "The crystal's structure or ground state is in some doubt; see the notes after the results.", "structure": {"cell": {"a": 8.016, "b": 11.828, "c": 8.572, "beta": 109.03}, "sites": [["Ho", "4e", 0.1019, 0.0229, 0.362], ["Ho", "4e", 0.2669, 0.7098, 0.1538], ["Ho", "4e", 0.3401, 0.0878, 0.795], ["N", "4e", 0.1737, 0.5351, 0.1236], ["Te", "4e", 0.0084, 0.234, 0.6881], ["Te", "4e", 0.2746, 0.519, 0.5851], ["Te", "4e", 0.4538, 0.1911, 0.5172]], "relaxed_in": "r²SCAN+rVV10", "starting_structure": "a calculated one from the Materials Project"}, "values": {"mean_charges_e": {"Ho": 1.84, "N": -1.8, "Te": -1.24}, "charges_of_unlike_sites_e": {"Ho1": 1.89, "Ho2": 1.82, "Ho3": 1.8, "Te1": -1.2, "Te2": -1.24, "Te3": -1.27}, "mean_basin_volumes_Å3": {"Ho": 16.7, "N": 16.1, "Te": 42.0}}, "ground_state": {"method": "r²SCAN+rVV10", "program": "our DFT code", "energy_above_hull_meV_per_atom": 3, "magnetic_order_without_4f_moments": "none"}, "notes_on_the_results": {"notes": ["The remaining notes are on the crystal's structure and ground state.", "Learned potentials relaxed some other structures of this formula and put them higher, and DFT didn't calculate them, so one may still be lower.", "The ground state's band edges weren't searched for again with spin–orbit coupling, so its gap with that may be too wide."]}, "run_times": {"this_property": ["Our DFT code, r²SCAN+rVV10 single point with Bader charges (28 atoms, 60 k-points): 39 s on 16 vCPUs (AMD EPYC)."]}}